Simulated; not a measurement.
{"formula": "CuInAl4S8", "space_group": "R3m", "property": "large polarons", "method": {"name": "r²SCAN, by Fröhlich's model and Feynman's solution of it, from the band masses, the Born charges and the vibrations at Γ", "program": "dft", "known_error": "In our tests on six simple semiconductors and halides, the electrons' coupling lay within 20% of the value that follows from measurements in five (listed by Devreese, arXiv:cond-mat/0004497) and was half of it in CuCl (whose measured phonon we took from memory), and holes, edges of d or f bands and compounds of Pb, Bi or Po weren't tested."}, "notes": ["Spin–orbit coupling is left out. Where an edge is made of the levels of In, other than s levels, it can change that carrier's mass severalfold, and the other values change with the mass.", "Masses are in electron masses, at the polar phonons' energy from each band edge, and α is the Fröhlich coupling. The model leaves out short-range forces, which can trap a carrier whatever its α.", "Here k is in the reciprocal vectors of the cell that is given.", "The remaining notes are on the crystal's structure and ground state.", "r²SCAN puts Cu's and Ag's filled d levels too high, so such a compound's gap is typically 0.6 to 1.1 eV too narrow, and can close."], "caution": "Some of these results are doubtful; see the notes after them.", "values": {"electron_frohlich_coupling": 0.807, "electron_polaron_binding_meV": 41, "electron_polaron_mass_m_e": 0.55, "hole_frohlich_coupling": null, "hole_polaron_binding_meV": null, "hole_polaron_mass_m_e": null, "mean_longitudinal_polar_phonon_meV": 50}, "structure": {"cell": {"a": 7.128, "c": 17.661}, "sites": [["Cu", "3a", 0, 0, 0], ["In", "3a", 0, 0, 0.3699], ["Al", "3a", 0, 0, 0.7504], ["Al", "9b", 0.1571, 0.8429, 0.21], ["S", "3a", 0, 0, 0.1311], ["S", "3a", 0, 0, 0.6179], ["S", "9b", 0.1605, 0.8395, 0.4658], ["S", "9b", 0.1705, 0.8295, 0.9499]], "relaxed_in": "r²SCAN", "starting_structure": "a calculated one from the Materials Project"}, "ground_state": {"method": "r²SCAN", "program": "dft", "energy_above_hull_meV_per_atom": 29, "magnetic_order": "none"}, "notes_on_the_results": {"notes": ["ε∞ is 6.36 and ε₀ is 11.4, and 1/ε∞ − 1/ε₀, as a mean over directions, is 0.0699. The longitudinal polar modes that screen most lie between 38 and 57 meV.", "Electrons, at Γ: the conductivity mass is 0.48, and α uses ⟨√m⟩² = 0.48. Summed over the polar modes, α is 0.81, and with a mean phonon of 50 meV the length √(ħ/2mω) is 12.6 Å. The polaron is bound by 40.6 meV, and its mass is 0.55.", "Holes, at a point near k = (0.17, 0, 0.67): the conductivity mass is 2.3, and α uses ⟨√m⟩² = 2.3. Summed over the polar modes, α is 1.78, and with a mean phonon of 50 meV the length √(ħ/2mω) is 5.7 Å. The polaron is bound by 90.5 meV, and its mass is 3.8. With the band's anisotropy, the coupling adds to the polaron's mass, to first order, as α = 2.54 would in a round band. By direction and band, the masses run from about 0.73 to 8.3 or more, so one mass stands for them only roughly. So heavy a carrier, with so short a length, may really be a small polaron, which this model doesn't describe. The conductivity mass and the polaron's mass are unsure, since they depend on how the band is interpolated and averaged between the calculated directions. The band is no ellipsoid, and by a rough estimate its warping could change the polaron's mass by over a fifth. None of these numbers for the holes counts as a value, since in r²SCAN another valley, or a flat stretch of the band, lies within 0.05 eV of their edge, and the model leaves that out. By another interpolation of the bands, summed over the whole zone with any other valleys, the conductivity mass is about 2.0 instead.", "Each band within 0.12 eV of an edge is calculated out to 0.4 Å⁻¹ from it, and interpolated smoothly between the calculated directions. The conductivity mass is from the carriers' mean squared speed in those bands, by Boltzmann's weights. Their kT is set to two fifths of the phonons' energy, so that a parabolic band's current would be carried at that energy.", "For the coupling and the range of masses, a band is taken as a parabola in each direction, which understates α and the polaron's mass where it flattens further out. Where it doesn't reach the phonons' energy, the parabola is fitted where it comes nearest to that, and is rough. In the coupling, a split-off band counts by its Boltzmann factor at 300 K, or is left out if it's over 0.04 eV away and flat in some direction. A polaron's mass is the conductivity mass times the factor that Feynman's whole solution gives for the ellipsoid that best fits its band.", "With so narrow a calculated gap, ε∞ and a light band's mass can be far off, and the polarons' values with them."]}, "run_times": {"this_property": ["r²SCAN DFPT Γ-point phonons, permittivity and Born charges with their ground state (14 atoms, 108 k-points, further k-points of its own for the field's response): 25 s on 16 vCPUs (AMD EPYC).", "r²SCAN single point with band energies, 2 runs (14 atoms, 50 k-points): 11 s (bands at 1 k-point) and 34 s (bands at 56 k-points) on 4 vCPUs (Intel Xeon).", "r²SCAN single point with band energies (14 atoms, 50 k-points, bands at 197 k-points): 47 s on 16 vCPUs (Intel Xeon).", "Together these used 22 vCPU-minutes."]}}